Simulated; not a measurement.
{"step": "CH3CH2CH2* → CH3CHCH2* + H*", "face": "ScSi(010)", "about": "Part of a network of reactions for the thermal atomic layer deposition of ScSi on itself. The slab was cut from the crystal at rev-vdW-DF2's lattice (a = 3.975, b = 9.870, c = 3.658 Å), and is 7.6 Å thick, with its lowest 50% of atoms held and Sc and Si outermost. In rev-vdW-DF2 it had the lowest surface energy of 26 endings of 9 low-index faces that aren't polar, each in its smallest cell, at chemical potentials midway between those of the film's equilibria with its two neighbouring solids. In rev-vdW-DF2's tests of this slab with Cl, CO and an adatom, a finer k-mesh than the energies' moved an energy of adsorption by up to 0.01 eV (0.6%), a wider cell (where the site was the same) by 0.007 eV (0.3%), and more held layers by 0.02 eV (1.1%), where the percentages are of those energies' mean size. Its low work function can bring the program's warning of density in the vacuum, but 7.5 Å more vacuum moved the energies of HN(CH₃)₂, CH₃ and Br by at most 0.001 eV (0.1% of their binding).", "method": "Plane-wave PAW DFT in our DFT code. rev-vdW-DF2 made the structures and vibrations, from starts that learned potentials proposed, and r²SCAN+rVV10, optB88-vdW and RPBE are single points on those structures. optB88-vdW is close kin to rev-vdW-DF2, so their agreement shows little, and RPBE has no dispersion, so it binds large fragments too weakly. A star marks what is adsorbed. Each fragment is alone in its cell on a clean face, where a film that grows is crowded and rough. Energies are electronic, with no zero-point energy unless they say so. The slab is Sc32Si32, with its lowest 32 atoms held, in a cell of 1.16 nm² by 25 Å, with a dipole correction. Its k-mesh is 2×2 shifted for structures and 3×3 for energies, which are extrapolated from a Gaussian smearing of 0.2 eV. Each energy had a search for lower electronic states. rev-vdW-DF2's also tested for a magnet, and the other methods have spin only where it found one. Wavenumbers are with the slab held still, so by the reduced mass the stretch of a bond to one of its atoms is too low, by up to about half where that atom is much the lighter. Reactants and products are each at their lowest found, and apart, from runs that aren't among those timed here. Atoms count as bonded within 1.22 times the sum of their covalent radii plus 0.1 Å, and hollows of different stacking aren't told apart.", "search": "The learned potential PET-MAD began 18 scans and 40 guesses with the bonds half made, and refined the lowest, which it also tried at 24 other places. Another learned potential climbed from 32 copies of the lowest tops. DFT tried 2 of the lowest paths, and a lower one may exist. Moves between sites and conformers are taken to be faster than the step. One calculator jumped between all these structures, which is the likely cause of any warning on its trajectory's energy.", "known_errors": ["Against 15 barriers of small molecules on Ru, Rh, Ir and NiAl, derived from measurements (three are those of functionals that match molecular beams, one of them RPBE), the mean absolute error was 0.41 eV (46% of the mean size) in rev-vdW-DF2, 0.50 (55%) in r²SCAN+rVV10, 0.35 (39%) in optB88-vdW and 0.16 (18%) in RPBE. On average rev-vdW-DF2 put the 7 from the gas 0.56 eV (77%) too low, the 5 splittings on the surface 0.29 eV (31%) too low and the 3 recombinations 0.28 eV (22%) too high. In rev-vdW-DF2, 29 differences between them of over 0.2 eV (0.87 on average) were 58% off, and 86% had the right sign. So rev-vdW-DF2 missed our pass mark (0.2 eV and 25%, with differences under 50% off and 85% right in sign). RPBE met it. Trends between faces are barely tested. No measured case had a halogen, a precursor or a large ligand, or was on Mo or a silicide.", "A random 162 steps were searched again on PET-MAD alone, about three times as hard and from another seed. In rev-vdW-DF2 its top was over 0.1 eV lower (about 14% of a typical barrier) in 24, and that much higher in 11. Only 10 of the lower ones were converged saddles that lead to the products, and those were at most 0.5 eV lower.", "As a test of the program alone, VASP made r²SCAN+rVV10 single points on the same structures for 1099 steps of smaller fragments without spin. Its barriers differed from our DFT code's by a mean 0.004 eV (0.6% of their mean size), and by at most 0.03."], "outcome": "The top is a saddle that was converged on DFT's forces, with a negative curvature along its mode. DFT relaxations from its two sides gave the structures before and after it. Those could stop at 0.05 eV/Å, so either may be a shelf and no true minimum.", "top_above_the_reactants_eV": {"rev-vdW-DF2": 0.79, "r²SCAN+rVV10": 0.87, "optB88-vdW": 0.77, "RPBE": 0.8, "range": "0.10 eV, 12% of their mean size (0.10 eV without RPBE)"}, "reaction_energy_eV": {"rev-vdW-DF2": 0.46, "r²SCAN+rVV10": 0.48, "optB88-vdW": 0.39, "RPBE": 0.6, "range": "0.21 eV, 44% of their mean size (0.09 eV without RPBE)", "signs": "agree"}, "rates": {"about": "By transition-state theory, at kT/h over the highest in free energy of the top and the two sides, with no tunnelling, diffusion or count of equivalent paths. Where two fragments meet, a constant is per site, and is to be multiplied by both coverages. The adsorbate's atoms vibrate harmonically on a rigid slab, with imaginary modes and those under 50 cm⁻¹ raised to that, which understates the entropy of what is loosely bound.", "°C": [200, 300, 400], "forward": {"rev-vdW-DF2_zero_point_change_to_the_top_eV": -0.15, "rev-vdW-DF2_prefactor_over_the_top_at_300_°C_per_s": "2.0e+13", "log10_rate_constant_per_s": {"rev-vdW-DF2": [6.3, 7.6, 8.6], "r²SCAN+rVV10": [5.5, 6.9, 7.9], "optB88-vdW": [6.6, 7.8, 8.7], "RPBE": [6.3, 7.6, 8.5], "range": [1.1, 0.9, 0.8], "range_without_RPBE": [1.1, 0.9, 0.8]}}, "backward": {"rev-vdW-DF2_zero_point_change_to_the_top_eV": 0.06, "rev-vdW-DF2_prefactor_over_the_top_at_300_°C_per_s": "4.3e+13", "log10_rate_constant_per_s": {"rev-vdW-DF2": [9.3, 10.1, 10.7], "r²SCAN+rVV10": [8.8, 9.7, 10.3], "optB88-vdW": [8.9, 9.7, 10.4], "RPBE": [10.8, 11.3, 11.7], "range": [2.0, 1.6, 1.4], "range_without_RPBE": [0.5, 0.4, 0.4]}}}, "in_rev-vdW-DF2": {"apart": {"CH3CH2CH2*": "C to 2 Sc; C to 1 Sc; H to 1 Sc (×2)", "CH3CHCH2*": "C to 1 Sc (×2); C to 2 Sc; H to 1 Sc", "H*": "H to 2 Sc"}, "along_the_path": {"before": {"eV_against_the_top_on_the_structures_mesh": -0.8, "parting_C4–H5_Å": 1.13, "bonded": "C to 2 Sc; C to 1 Sc; H to 1 Sc (×2)"}, "top": {"eV_against_the_top_on_the_structures_mesh": 0.0, "parting_C4–H5_Å": 1.74, "bonded": "C to 1 Sc (×2); H to 2 Sc"}, "after": {"eV_against_the_top_on_the_structures_mesh": -0.11, "parting_C4–H5_Å": 2.55, "bonded": "C to 1 Sc; H to 2 Sc"}}, "at_the_top": {"bonds_to_the_slab_Å": {"C1–Sc(s)": [2.45], "C4–Sc(s)": [2.71], "H5–Sc(s)": [2.0, 2.13]}, "own_bonds_Å": {"C1–C4": 1.39, "C4–C7": 1.51}, "bader_charge_e": -0.68, "bader_charges_e": {"C1": -0.27, "C4": -0.04, "C7": 0.04}, "work_function_eV": {"clean": 2.93, "with_it": 2.96}, "d_band_centre_of_the_bonded_atoms_when_clean_eV": 1.38, "largest_move_of_a_slab_atom_Å": 0.28, "wavenumbers_cm-1": "393i 48 62 99 158 193 322 370 420 644 683 724 895 918 997 1105 1150 1186 1245 1348 1377 1421 1425 1493 2921 2980 2994 3022 3036 3113", "structure_Å": "C1 0.00 0.00 2.59; H2 -1.07 0.21 2.67; H3 0.31 -1.05 2.58; C4 0.92 1.01 2.82; H5 1.52 1.69 1.33; H6 1.96 0.71 3.02; C7 0.50 2.34 3.39; H8 -0.43 2.69 2.93; H9 1.26 3.12 3.24; H10 0.32 2.23 4.47; Sc(s) 0.41 0.46 0.22; Sc(s) 2.69 2.94 0.05"}}, "run_times": ["a search for a fragment's poses with the learned potential PET-MAD (74 atoms): 580 s on 16 vCPUs (Intel Xeon).", "a search for a step's saddles with the learned potential PET-MAD (74 atoms): 1,271 s on 16 vCPUs (Intel Xeon).", "rev-vdW-DF2 search for a saddle and its ends in our DFT code, with the learned potential PET-MAD choosing the steps (74 atoms): 477 s on 16 vCPUs (AMD EPYC).", "rev-vdW-DF2 relaxation of a slab in our DFT code (64 atoms): 66 s on 16 vCPUs (Intel Xeon).", "rev-vdW-DF2 single point on a slab in our DFT code, with a search for lower electronic states, 3 runs (64 to 74 atoms): 26 to 261 s each on 16 vCPUs (AMD EPYC, Intel Xeon).", "r²SCAN+rVV10 single point on a slab in our DFT code, with a search for lower electronic states, 2 runs (64 to 74 atoms): 99 to 245 s each on 16 vCPUs (AMD EPYC).", "optB88-vdW single point on a slab in our DFT code, with a search for lower electronic states, 2 runs (64 to 74 atoms): 34 to 52 s each on 16 vCPUs (AMD EPYC).", "RPBE single point on a slab in our DFT code, with a search for lower electronic states, 2 runs (64 to 74 atoms): 48 to 55 s each on 16 vCPUs (AMD EPYC, Intel Xeon).", "searches for saddles and their ends with a learned potential, and not DFT (74 atoms): 30 s on one shared H100.", "rev-vdW-DF2 force constants of an adsorbate by finite differences in our DFT code, 2 runs (74 atoms): 364 to 537 s each on 16 vCPUs (AMD EPYC, Intel Xeon)."]}